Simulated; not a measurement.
{"formula": "CaRh2O4", "space_group": "Pnma", "property": "lattice thermal conductivity", "of": {"temperature_K": 600}, "method": {"name": "the phonons' Boltzmann equation with three-phonon, four-phonon and isotope scattering, and wave-like tunnelling between branches, on forces from r²SCAN", "program": "The DFT code, phono3py 4.13 and FourPhonon 1.3, with our own scripts for the force constants", "known_error": "In our test of r²SCAN near 300 K on 44 crystals that are bonded in three dimensions, it lay typically 13% above single crystals' measured values and 50% above polycrystals', and one in ten was off by a factor of 2."}, "notes": ["The conductivity is a mean over directions, for the perfect lattice as it is at 0 K, whether or not that survives to this temperature.", "The force constants were fitted to the forces in 50 randomly displaced supercells, with Born charges found by perturbation theory with r²SCAN.", "The strongest bonds set the cubic forces' share, which says little of a loosely held atom.", "The carriers' medians are weighted by the heat that each mode carries, and that of the free path needn't be the product of the other two. These medians follow whichever modes still carry the heat, so more scattering can raise them.", "The carriers' speed along a direction is only its part that way, and the figures that name no direction are of the mean.", "Branches are counted from the lowest at each wavevector.", "The phonons' mesh has 195 wavevectors, and a listed mode's share of the heat is that of all its equivalent wavevectors together. The modes nearest Γ also stand for the longer waves that the mesh misses, so their shares, and those of the lowest frequencies, depend on the mesh. The four-phonon rates are sampled at random, so the lifetime and share of a mode that is scattered mostly that way can be far off.", "Tunnelling between branches is in the conductivity, and is left out of the shares of the heat and of the medians.", "An element's sites are numbered in the order in which the structure lists them.", "Wavevectors q are in the reciprocal axes of the conventional cell.", "The remaining notes are on the crystal's structure and ground state.", "In our tests on compounds of Rh, Ir, Pd, Pt or Au with oxygen or a halogen, the gap in r²SCAN was typically 30 to 50% narrower than HSE06's, which may itself be too wide."], "structure": {"cell": {"a": 9.027, "b": 3.116, "c": 10.775}, "sites": [["Ca", "4c", 0.2348, 0.25, 0.161], ["Rh", "4c", 0.0529, 0.25, 0.3838], ["Rh", "4c", 0.0911, 0.25, 0.9019], ["O", "4c", 0.0878, 0.25, 0.5733], ["O", "4c", 0.307, 0.25, 0.8323], ["O", "4c", 0.3818, 0.25, 0.5275], ["O", "4c", 0.4597, 0.25, 0.2888]], "relaxed_in": "r²SCAN", "starting_structure": "a measured one from the Crystallography Open Database"}, "values": {"conductivity_W_per_m_K": 6.2, "conductivity_by_axis_W_per_m_K": {"a": 3.5, "b": 10, "c": 4.8}, "isotopically_pure_conductivity_W_per_m_K": 6.3, "conductivity_in_100_nm_grains_W_per_m_K": 4.9, "conductivity_by_axis_within_one_100_nm_grain_W_per_m_K": {"a": 2.8, "b": 8.2, "c": 3.6}, "frequency_below_which_heat_is_carried_in_100_nm_grains_cm-1": {"50%": 110, "90%": 277}, "percent_of_heat_by_the_lowest_three_branches_in_100_nm_grains": 42, "lattice_thermal_diffusivity_mm2_per_s": 1.8, "isochoric_heat_capacity_MJ_per_m3_K": 3.54, "heat_carriers": {"median_free_path_nm": 20, "median_speed_km_per_s": 3.7, "median_lifetime_ps": 4.4, "percent_of_heat_capacity_that_carries_half_the_heat": 0.99}, "heat_carriers_along_the_best_direction": {"median_speed_km_per_s": 3.0, "median_lifetime_ps": 3.3, "percent_of_heat_capacity_that_carries_half_the_heat": 1.1}, "heat_carriers_along_the_worst_direction": {"median_speed_km_per_s": 2.5, "median_lifetime_ps": 4.4, "percent_of_heat_capacity_that_carries_half_the_heat": 0.41}, "frequency_below_which_heat_is_carried_cm-1": {"50%": 94, "90%": 219}, "percent_of_heat_by_frequency_cm-1": {"0 to 100": 52, "100 to 150": 26, "150 to 200": 10, "200 to 250": 4, "250 to 300": 3, "300 to 350": 2, "over 350": 4}, "percent_of_heat_by_branch": {"1": 12, "2": 24, "3": 14, "4": 10, "5": 8, "6": 3, "7 to 84": 29}, "modes_that_carry_the_most_heat": [{"branch": 3, "at": "q = (0, 1/13, 0)", "equivalent_wavevectors": 2, "frequency_cm-1": 63, "speed_km_per_s": 7.6, "lifetime_ps": 20, "percent_of_heat": 5.0}, {"branch": 2, "at": "q = (0, 1/13, 1/3)", "equivalent_wavevectors": 4, "frequency_cm-1": 54, "speed_km_per_s": 4.1, "lifetime_ps": 31, "percent_of_heat": 4.5}, {"branch": 3, "at": "q = (1/5, 1/13, 0)", "equivalent_wavevectors": 4, "frequency_cm-1": 75, "speed_km_per_s": 6.8, "lifetime_ps": 11, "percent_of_heat": 3.6}, {"branch": 5, "at": "q = (1/5, 1/13, 1/3)", "equivalent_wavevectors": 8, "frequency_cm-1": 101, "speed_km_per_s": 6.3, "lifetime_ps": 4.9, "percent_of_heat": 2.9}, {"branch": 2, "at": "q = (1/5, 1/13, 1/3)", "equivalent_wavevectors": 8, "frequency_cm-1": 60, "speed_km_per_s": 4.0, "lifetime_ps": 11, "percent_of_heat": 2.6}, {"branch": 5, "at": "q = (0, 1/13, 1/3)", "equivalent_wavevectors": 4, "frequency_cm-1": 93, "speed_km_per_s": 6.7, "lifetime_ps": 5.6, "percent_of_heat": 2.2}, {"branch": 4, "at": "q = (0, 0, 1/3)", "equivalent_wavevectors": 2, "frequency_cm-1": 71, "speed_km_per_s": 6.5, "lifetime_ps": 8.3, "percent_of_heat": 2.1}, {"branch": 2, "at": "q = (1/5, 2/13, 1/3)", "equivalent_wavevectors": 8, "frequency_cm-1": 83, "speed_km_per_s": 4.0, "lifetime_ps": 8.3, "percent_of_heat": 1.6}], "heat_capacity_weighted_anharmonic_linewidth_percent_of_frequency": 3.8, "that_linewidth_without_four_phonon_scattering_percent": 1.2, "cubic_forces_at_classical_thermal_displacements_percent_of_harmonic": 19, "four_phonon_percent_of_heat_carrying_phonons_scattering": 25, "tunnelling_percent_of_conductivity": 10}, "ground_state": {"method": "r²SCAN", "program": "dft", "energy_above_hull_meV_per_atom": 0, "magnetic_order": "none"}, "notes_on_the_results": {"notes": ["The conductivity would be 63% higher without four-phonon scattering, and 1% lower in the relaxation-time approximation. The rise without four-phonon scattering is more than those collisions' share suggests, partly since it rests on modes with little other scattering, which are sampled coarsely.", "Our own correction for the longest sound waves, which phono3py's mesh samples poorly, gives 13% of the conductivity.", "The grains' walls are taken to scatter every phonon. The conductivity in grains includes 0.63 W/(m K) of tunnelling, which was calculated again with the walls' scattering added to the modes' widths. The values by axis within one grain include tunnelling.", "Tunnelling isn't calculated again for the mean values without four-phonon scattering and with one isotope of each element, but is held at 0.63 W/(m K).", "By the fitted force constants, the lowest optical mode at Γ is 98 cm⁻¹, moving the atoms mostly along c, with 75% of its kinetic energy on Rh (45% on Rh1 and 30% on Rh2) and 20% on O; and the lowest mode of the waves that double the cell, at q = (0, 0, 1/2), is 50 cm⁻¹, moving the atoms mostly along a, with 65% of its kinetic energy on Rh (33% on Rh2 and 32% on Rh1), 22% on O and 12% on Ca. A mode can be low because its atoms are heavy, so these shares needn't show which atom is held most loosely.", "A separate calculation of its harmonic spectrum, by frozen waves, found no imaginary mode at its own wavevectors."]}, "run_times": {"this_property": ["Drawing of randomly displaced supercells: 2 s on 4 vCPUs (AMD EPYC).", "r²SCAN single point, 54 runs: from 29 s (84 atoms, 2×2×2 k-mesh) to 12 min (140 atoms, 2×2×2 k-mesh) on 4 vCPUs, summing to 2.1 h.", "r²SCAN DFPT permittivity and Born charges with their ground state (28 atoms, 84 k-points, further k-points of its own for the field's response): 64 s on 4 vCPUs (Intel Xeon 6975P-C).", "phono3py and FourPhonon, phonon Boltzmann transport with three-phonon scattering and randomly sampled four-phonon processes, after a fit of force constants to given forces (28 atoms, 195 three-phonon q-points): 6.8 min on 16 vCPUs (AMD EPYC).", "Together these used 10 vCPU-hours."]}}